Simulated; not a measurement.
{"formula": "ZnIn2GeN4", "space_group": "I-42m", "property": "band gap", "method": {"name": "HSE06, without phonons or spin–orbit coupling, but for the values that name the coupling", "program": "dft", "known_error": "In our tests on 150 semiconductors to which it gave 1 to 4 eV, HSE06 missed the measured gap by 0.3 eV on average, and was up to about 1 eV too narrow in ionic ones."}, "structure": {"cell": {"a": 4.774, "c": 9.396}, "sites": [["Zn", "2a", 0, 0, 0], ["In", "4d", 0, 0.5, 0.25], ["Ge", "2b", 0, 0, 0.5], ["N", "8i", 0.2318, 0.2318, 0.3896]], "relaxed_in": "r²SCAN", "starting_structure": "a calculated one from the Alexandria database"}, "values": {"band_gap_eV": 1.54, "gap_type": "direct", "valence_top_at": "Γ", "conduction_bottom_at": "Γ", "least_direct_gap_eV": 1.54, "band_gap_with_spin_orbit_eV": 1.54}, "ground_state": {"method": "r²SCAN", "program": "dft", "energy_above_hull_meV_per_atom": 47, "band_gap_eV": 0.77, "magnetic_order": "none"}, "notes_on_the_results": {"notes": ["Spin–orbit coupling doesn't change the gap in r²SCAN on this structure, and so is taken not to change HSE06's."]}, "run_times": {"this_property": ["HSE06 single point with band energies (8 atoms, 147 k-points, bands at 4 k-points): 28 s on 16 vCPUs (AMD EPYC).", "r²SCAN+SOC single point with band energies (8 atoms, 128 k-points, with a search for the band edges over many further k-points): 14 s on 16 vCPUs (AMD EPYC).", "Together these used 11 vCPU-minutes.", "Of these, the runs added for a study of the band edges with spin–orbit coupling (methods run: r²SCAN+SOC) used 3.7 vCPU-minutes.", "A calculation may also rest on runs that weren't added for it."]}}